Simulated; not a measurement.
{"formula": "Ti5V8", "space_group": "R-3m", "property": "magnetocrystalline anisotropy and orbital moments", "method": {"name": "r²SCAN with spin–orbit coupling, in the projected form, by second variation, summed by tetrahedra", "program": "dft", "known_error": "On 20 ferromagnetic metals in our tests, given their measured structures and orders, it had the measured easy direction for 16 and the anisotropy constant within a factor of two for 10, but another order can reverse its sign. r²SCAN has no unique form for spins that can tilt. On 60 random magnets with small cells, in the DFT code but with smearing, older PAW data and coarser k-meshes, the spin–orbit part in its multicollinear form, which we trust less, differed from the projected form's by a median of 21%, and had the other sign for 6. In the projected form, second variation came within 10% of self-consistent runs for 56 of the 58 of those that had both."}, "notes": ["The anisotropy field is 2K/M, the magnetic hardness is √(K/μ₀M²), and the bound on the energy product is for a coercivity as large as that field.", "The anisotropy is for 0 K, and includes the dipolar energy. We haven't tested the orbital moments against measurements.", "An element's sites are numbered as they come in the structure.", "The remaining notes are on the crystal's structure and ground state.", "r²SCAN can give a metal moments that are too large, or that the real one lacks, and can choose the wrong order."], "structure": {"cell": {"a": 4.879, "c": 28.663}, "sites": [["Ti", "3a", 0, 0, 0], ["Ti", "6c", 0, 0, 0.1667], ["Ti", "6c", 0, 0, 0.3516], ["V", "6c", 0, 0, 0.4571], ["V", "18h", 0.1651, 0.8349, 0.7451]], "relaxed_in": "r²SCAN", "starting_structure": "a calculated one from the Open Quantum Materials Database"}, "values": {"anisotropy_constant_MJ_per_m3": 0.0079, "anisotropy_energy_meV_per_magnetic_atom": 0.0048, "easy_axis": "c", "direction_is_clear_of_the_k_point_error": true, "anisotropy_field_T": 0.09, "magnetic_hardness_parameter": 0.45, "bound_on_the_energy_product_kJ_per_m3": 9, "spin_magnetisation_T": 0.22, "orbital_moments_μB": {"spins along c": {"Ti1": -0.003, "Ti2": -0.009, "Ti3": -0.009, "V1": -0.019}, "spins along a": {"Ti1": -0.004, "Ti2": -0.008, "Ti3": -0.006, "V1": -0.022}}}, "ground_state": {"method": "r²SCAN", "program": "dft", "energy_above_hull_meV_per_atom": 134, "magnetic_order": "ferrimagnetic"}, "notes_on_the_results": {"notes": ["Spin–orbit coupling is added to the collinear state by second variation. In r²SCAN the spin moments within atomic spheres are Ti1 0.29, Ti2 −0.66, Ti3 0.45, V1 1.41, V2 −0.04 μB. The magnetic atoms are taken to be those of V1.", "The easy axis is c. Spins at right angles to it, along a, cost 0.0048 meV per magnetic atom more, so K = 0.0079 MJ/m³, to within about 0.0005 from the k-points and how they are summed.", "In meV per magnetic atom, the energy along a less that along c is made of −0.0179 from spin–orbit coupling in second variation with smearing, −0.0002 from removing the smearing and +0.0230 from the dipolar fields between the atoms (without a sample's shape). Half the change in each element's spin–orbit energy is Ti +0.0171, V −0.0352. That splits what two elements cause together equally between them, and would add up to the first part if second order were exact.", "Orbital moments are means over a site's atoms, projected on orthogonalised (Löwdin) atomic orbitals, in second variation, and positive where parallel to the atom's spin.", "The dipolar part is summed over the spin density of the run without spin–orbit coupling. It leaves out each atom's field on itself, taking an atom to be all the points that lie nearest to it. With touching spheres as the atoms, it would be +0.0229 meV per magnetic atom, in place of +0.0230.", "In its projected form, r²SCAN sees the spin density only along the direction that is being tested, so a tilt of the spins away from that direction has no exchange field.", "The finest k-mesh has 2,048 points. The directions' energies are summed on it by tetrahedra, which have no smearing but converge more slowly with the k-mesh. The density, the spin and orbital moments and the elements' shares have a Gaussian smearing of 0.1 eV. The PAW data and the cutoff, of 429 eV, are the defaults of the DFT code."]}, "run_times": {"this_property": ["r²SCAN single point (13 atoms, 256 k-points, spin-polarised): 58 s on 4 vCPUs (Intel Xeon).", "NumPy and SciPy, dipolar sum over the spin density: 11 s on 4 vCPUs (Intel Xeon).", "r²SCAN single point with force-theorem magnetic anisotropy, continued from the converged state (13 atoms, 256 k-points, 2,048-point k-mesh for the non-self-consistent bands, spin-polarised): 8.2 min on 4 vCPUs (Intel Xeon).", "Together these used 37 vCPU-minutes."]}}